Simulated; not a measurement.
{"formula": "VCoRuAl", "space_group": "F-43m", "property": "magnetic moments under pressure", "method": {"name": "r²SCAN, from cells of slightly less and more volume with the shape and atoms relaxed, at 0 K", "program": "dft", "known_error": "In our tests of r²SCAN on three strongly magnetic metals, the net moment's fall with pressure was within 12% of the measured one in two of them, but three times too small in YFe₂, and in 29 crystals whose d ln m/d ln V was 1 or more, another meta-GGA found no magnetic order in half, and typically differed by a factor of two in the rest."}, "notes": ["The remaining notes are on the crystal's structure and ground state.", "r²SCAN puts the magnetic metals Cr, Fe and Co too low in energy beside many of their compounds, so one that has been made can seem unstable, most of all where that element is among its competing phases.", "r²SCAN can give a metal moments that are too large, or that the real one lacks, and can choose the wrong order."], "values": {"log_moment_slope_with_log_volume": 1.63, "hydrostatic_bulk_modulus_GPa": 218}, "structure": {"cell": {"a": 5.861}, "sites": [["V", "4a", 0, 0, 0], ["Co", "4c", 0.25, 0.25, 0.25], ["Ru", "4d", 0.75, 0.75, 0.75], ["Al", "4b", 0.5, 0.5, 0.5]], "relaxed_in": "r²SCAN", "starting_structure": "a calculated one from the Open Quantum Materials Database"}, "ground_state": {"method": "r²SCAN", "program": "dft", "energy_above_hull_meV_per_atom": 53, "magnetic_order": "antiferromagnetic"}, "notes_on_the_results": {"notes": ["With 2% less and more volume (steps of 0.02 in ln V), and the shape and atoms relaxed, in the same magnetic order, the pressure changes by +4.55 and −4.18 GPa, which is a bulk modulus of 218 GPa.", "The integral of the spin density's size, which is 0.43 μB per atom, changes by −3.29% when squeezed and by +3.24% when stretched, so d ln m/d ln V is 1.63."]}, "run_times": {"this_property": ["r²SCAN relaxation in a fixed cell, 5 runs (8 atoms, 864 k-points, spin-polarised, 1 step): 9 to 38 s each on 16 vCPUs, summing to 98 s."]}}